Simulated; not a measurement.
{"material": "amorphous SiO₂/largely crystalline HfO₂ with an oxide layer of 75% Ta and 25% Ba", "family": "dipole layers between amorphous silica and largely crystalline hafnia", "design": {"dopant": "Ta", "codopant": "Ba", "share": 25}, "added_cations_1e14_per_cm2": {"Ba": 1.81, "Ta": 5.44}, "method": "Learned potentials made this structure. NEP89 quenched the two films, and PET-MAD relaxed them, and then, with every mass set to 25 u, melted the middle of the stack at 5000 K, held it at 3200 K for 4.5 ps, cooled it to 1400 K in 9 ps and then to 100 K, and relaxed it. r²SCAN at 500 eV (PAW, Γ point, dipole correction) then relaxed it for up to 12 steps, towards 0.12 eV/Å. Atoms tagged 0 stayed where the potentials put them, and those tagged 2 moved as one body. The undoped stacks' and crystalline oxides' values were calculated beforehand in the DFT code, with the same PAW files. A threshold shift is the vacuum step of a blank, which is the same stack with a layer of HfO₂, less this stack's.", "check_against_measurements": "This method missed its check: for six elements, differences between mean shifts were 0.32 V off, where 0.25 was allowed and predicting no change gives 0.44. That supports a large change's direction, and not its size. The other quantities are unchecked. No measured shift was compared for Ba.", "limits": "There is no silicon channel, gate metal or fixed charge, and the layer was put at the interface by hand. The potentials have no explicit long-range electrostatics. PET-MAD's energies favour large dipoles more than r²SCAN's do, so it probably exaggerates differences between layers. The slab's free faces can set its gap. The melt's height is fixed by an assumed volume for each oxide, which the added thickness mostly repeats.", "note": "This is one small glass. Its step scatters from glass to glass by 0.6 to 1.2 V, depending on the layer, so only the mean of many is a prediction. A state's shares are as the DFT code divides it among the atoms, and another division would give other shares.", "zero_of_the_shifts": "The blank only adds HfO₂ to HfO₂, which should shift nothing, yet its vacuum step lies 0.26 ± 0.05 V from that of the stack with no layer, for an unknown cause. So the zero of these shifts is unsure by about that much, and those from the blank were mostly more negative than the measured ones.", "threshold_shift_of_all_cells_V": {"mean": -0.51, "standard_error": 0.082, "cells": 127, "mean_from_the_stack_with_no_layer": -0.246}, "r2SCAN": {"vacuum_step_hafnia_less_silica_eV": -0.111, "slab_gap_eV": 3.91, "highest_filled_state_shares": {"Si": 0.0, "O": 0.96, "Hf": 0.04, "Ta": 0.0, "Ba": 0.0}, "lowest_empty_state_shares": {"Si": 0.01, "O": 0.35, "Hf": 0.06, "Ta": 0.57, "Ba": 0.01}, "threshold_shift_V": -1.49, "largest_force_left_eV_per_angstrom": 0.639, "dopants": {"Ba": {"effective_coordination_number": 6.02, "oxygen_bond_angstrom": 2.735, "share_of_its_oxygens_on_Si": 0.23, "share_of_its_oxygens_on_Hf": 0.54}, "Ta": {"effective_coordination_number": 5.42, "oxygen_bond_angstrom": 1.965, "share_of_its_oxygens_on_Si": 0.15, "share_of_its_oxygens_on_Hf": 0.67}}, "Si_O_Si_bridges": 44, "oxygens_on_one_Si": 8, "O_O_bonds": 0}, "structure_from_the_learned_potentials": {"cell_angstrom": [10.5, 10.5, 30.0], "elements": "Si Si Si Si O Si O O O O O O O O Si O Si O O O O Si Si O Si O Si Si O Si O Si O O Si O O Si Si O Si O O O Si O Si O O O O O O O O Si O O O Si O O O O O O Si O O O Si O O O O Hf Hf Hf O O Hf O Hf O Hf O O Hf O O Hf Hf O O Hf Hf O O Hf Hf O O O O Hf O O Hf O Hf O O Hf O O O O O O O Hf O O O O Hf Hf O O O O O Hf Hf O O O O O O O O Hf Hf Ta O O Ta O O O Ta Ba O O O O O Ba Ta O O Ta O Ta O O O O", "tags": "1011010101001010100110011001000000101001000111001101111100101101010111101222222221111221111221211111112211122121212122121112112122111222121222221111111111111111111111111", "positions_angstrom": [[5.172, 9.979, 11.891], [0.029, 0.477, 6.417], [3.765, 2.045, 12.122], [1.387, 1.17, 10.118], [0.359, 4.674, 5.778], [9.287, 2.522, 11.186], [9.82, 3.483, 7.8], [8.55, 1.216, 11.816], [0.684, 6.24, 7.987], [6.779, 9.696, 12.148], [0.181, 1.954, 5.765], [3.672, 9.9, 8.069], [10.139, 7.645, 10.246], [10.15, 7.222, 5.788], [4.339, 3.96, 9.7], [7.643, 7.976, 5.866], [10.291, 6.245, 9.361], [6.54, 6.491, 7.665], [8.519, 3.264, 5.497], [4.997, 10.268, 10.308], [1.332, 8.363, 12.267], [5.299, 6.483, 8.676], [2.772, 0.63, 7.467], [3.567, 2.75, 13.607], [8.233, 10.16, 11.501], [7.267, 3.893, 7.719], [9.726, 9.904, 8.938], [2.069, 5.161, 11.08], [4.418, 3.445, 8.168], [9.18, 8.419, 6.293], [9.658, 9.838, 5.617], [4.358, 3.107, 6.598], [4.987, 6.878, 5.586], [2.139, 1.494, 8.696], [0.759, 4.039, 19.609], [1.559, 10.446, 6.625], [4.174, 8.739, 12.352], [0.732, 6.16, 6.357], [6.57, 6.749, 6.076], [5.202, 7.958, 9.313], [3.713, 6.039, 6.249], [9.44, 8.628, 7.912], [3.912, 6.239, 7.852], [4.568, 2.938, 10.975], [4.181, 9.204, 9.4], [2.923, 6.516, 11.39], [8.556, 4.02, 8.674], [9.779, 0.637, 7.861], [4.751, 0.831, 12.645], [9.479, 3.558, 12.425], [2.232, 6.563, 5.856], [0.223, 2.22, 10.524], [5.348, 5.265, 9.77], [9.3, 9.195, 12.27], [8.357, 3.189, 10.043], [10.301, 7.954, 11.867], [7.074, 5.351, 5.426], [8.817, 5.601, 8.997], [10.265, 4.075, 18.285], [9.993, 3.36, 6.188], [0.562, 5.362, 10.499], [2.485, 1.308, 11.344], [3.708, 4.437, 5.9], [0.548, 10.245, 9.887], [3.584, 1.677, 6.509], [2.07, 4.359, 12.458], [7.146, 3.866, 6.094], [2.799, 4.395, 9.876], [2.826, 8.777, 10.166], [8.407, 9.957, 9.905], [2.814, 8.099, 11.636], [5.812, 2.971, 5.864], [6.177, 8.184, 18.866], [0.696, 6.569, 24.521], [7.699, 6.569, 24.514], [4.199, 10.45, 23.044], [5.948, 2.615, 24.144], [7.698, 10.452, 23.045], [5.948, 4.085, 22.751], [9.451, 6.614, 22.558], [9.448, 2.614, 24.151], [7.736, 5.478, 20.92], [7.985, 4.418, 18.997], [1.195, 9.384, 18.26], [6.797, 4.433, 15.445], [5.95, 6.613, 22.558], [9.449, 4.086, 22.76], [4.331, 6.511, 16.12], [3.726, 5.945, 17.893], [1.031, 6.678, 17.863], [9.49, 1.388, 20.468], [7.699, 5.2, 23.041], [7.694, 3.762, 24.571], [0.524, 5.351, 20.621], [0.699, 5.202, 23.047], [4.753, 9.496, 17.978], [4.188, 5.794, 20.632], [7.391, 3.734, 17.227], [0.296, 5.164, 16.561], [2.481, 6.559, 19.594], [0.711, 5.225, 14.408], [3.558, 8.263, 19.321], [2.445, 1.366, 22.561], [2.447, 9.338, 22.76], [4.334, 4.13, 18.8], [7.981, 2.711, 20.05], [9.168, 4.202, 15.408], [0.696, 10.452, 23.047], [5.95, 1.362, 22.561], [5.808, 1.22, 20.486], [2.445, 6.617, 22.563], [9.627, 8.561, 19.265], [4.198, 5.201, 23.042], [3.142, 6.358, 14.46], [4.2, 6.567, 24.517], [7.645, 5.427, 13.832], [9.448, 9.337, 22.755], [4.199, 3.76, 24.569], [0.622, 1.602, 17.088], [5.949, 9.335, 22.754], [6.108, 6.677, 20.373], [8.998, 0.423, 18.811], [7.677, 0.124, 20.927], [0.698, 1.32, 24.522], [7.755, 8.035, 20.729], [9.577, 6.963, 20.471], [2.448, 2.614, 24.147], [8.922, 6.181, 18.767], [7.697, 9.011, 24.572], [0.695, 9.012, 24.572], [4.211, 0.031, 20.85], [8.375, 8.971, 17.214], [2.208, 9.688, 20.062], [2.447, 7.865, 24.148], [4.199, 9.009, 24.571], [0.699, 3.762, 24.574], [3.144, 0.237, 18.296], [7.699, 1.32, 24.521], [0.621, 0.069, 20.919], [4.198, 1.318, 24.516], [2.448, 4.087, 22.758], [9.448, 1.366, 22.564], [5.949, 7.863, 24.144], [9.447, 7.864, 24.144], [10.24, 8.27, 17.362], [9.72, 6.719, 12.737], [4.287, 8.451, 16.404], [2.733, 4.546, 14.34], [6.301, 0.196, 18.78], [9.796, 6.911, 16.03], [2.309, 4.317, 19.217], [4.668, 1.883, 15.682], [7.726, 8.022, 14.786], [5.473, 0.377, 16.336], [6.346, 2.505, 14.924], [1.236, 7.874, 20.474], [4.48, 2.81, 17.283], [0.376, 9.508, 15.997], [8.483, 1.413, 16.585], [9.493, 4.984, 13.627], [0.461, 2.702, 20.377], [4.613, 4.47, 15.209], [1.702, 0.234, 16.834], [2.956, 0.913, 15.556], [7.812, 9.36, 19.247], [2.058, 4.214, 16.086], [6.097, 5.202, 18.971], [6.293, 6.329, 16.012], [4.914, 2.879, 20.162]]}, "structure_after_r2SCAN": {"cell_angstrom": [10.5, 10.5, 30.0], "elements": "Si Si Si Si O Si O O O O O O O O Si O Si O O O O Si Si O Si O Si Si O Si O Si O O Si O O Si Si O Si O O O Si O Si O O O O O O O O Si O O O Si O O O O O O Si O O O Si O O O O Hf Hf Hf O O Hf O Hf O Hf O O Hf O O Hf Hf O O Hf Hf O O Hf Hf O O O O Hf O O Hf O Hf O O Hf O O O O O O O Hf O O O O Hf Hf O O O O O Hf Hf O O O O O O O O Hf Hf Ta O O Ta O O O Ta Ba O O O O O Ba Ta O O Ta O Ta O O O O", "tags": "1011010101001010100110011001000000101001000111001101111100101101010111101222222221111221111221211111112211122121212122121112112122111222121222221111111111111111111111111", "positions_angstrom": [[5.158, 9.939, 11.853], [0.029, 0.477, 6.417], [3.698, 2.012, 12.021], [1.354, 1.15, 10.092], [0.359, 4.674, 5.778], [9.263, 2.545, 11.168], [9.82, 3.483, 7.8], [8.553, 1.23, 11.841], [0.684, 6.24, 7.987], [6.77, 9.71, 12.076], [0.181, 1.954, 5.765], [3.672, 9.9, 8.069], [10.159, 7.668, 10.208], [10.15, 7.222, 5.788], [4.324, 3.977, 9.68], [7.643, 7.976, 5.866], [10.29, 6.249, 9.36], [6.54, 6.491, 7.665], [8.519, 3.264, 5.497], [4.958, 10.274, 10.291], [1.325, 8.375, 12.24], [5.299, 6.483, 8.676], [2.772, 0.63, 7.467], [3.495, 2.589, 13.532], [8.234, 10.189, 11.466], [7.267, 3.893, 7.719], [9.726, 9.904, 8.938], [2.051, 5.118, 11.026], [4.418, 3.445, 8.168], [9.18, 8.419, 6.293], [9.658, 9.838, 5.617], [4.358, 3.107, 6.598], [4.987, 6.878, 5.586], [2.139, 1.494, 8.696], [0.778, 3.506, 19.142], [1.559, 10.446, 6.625], [4.179, 8.693, 12.312], [0.732, 6.16, 6.357], [6.57, 6.749, 6.076], [5.21, 7.961, 9.306], [3.713, 6.039, 6.249], [9.44, 8.628, 7.912], [3.912, 6.239, 7.852], [4.526, 2.905, 10.912], [4.163, 9.186, 9.394], [2.879, 6.478, 11.377], [8.556, 4.02, 8.674], [9.779, 0.637, 7.861], [4.718, 0.795, 12.613], [9.417, 3.661, 12.3], [2.232, 6.563, 5.856], [0.197, 2.193, 10.51], [5.352, 5.267, 9.771], [9.3, 9.222, 12.212], [8.323, 3.124, 9.985], [10.298, 7.966, 11.841], [7.074, 5.351, 5.426], [8.817, 5.601, 8.997], [10.218, 3.384, 17.88], [9.993, 3.36, 6.188], [0.544, 5.34, 10.468], [2.467, 1.212, 11.288], [3.708, 4.437, 5.9], [0.55, 10.216, 9.864], [3.584, 1.677, 6.509], [2.138, 4.161, 12.284], [7.146, 3.866, 6.094], [2.793, 4.443, 9.772], [2.819, 8.728, 10.143], [8.393, 10.001, 9.87], [2.79, 8.056, 11.621], [5.812, 2.971, 5.864], [6.098, 7.849, 18.24], [0.659, 6.145, 23.828], [7.662, 6.145, 23.821], [4.162, 10.026, 22.35], [5.911, 2.191, 23.451], [7.661, 10.028, 22.352], [5.911, 3.661, 22.058], [9.413, 6.19, 21.865], [9.41, 2.19, 23.457], [7.672, 5.095, 20.225], [7.833, 3.959, 18.455], [1.115, 8.948, 17.613], [6.556, 4.256, 15.094], [5.912, 6.189, 21.865], [9.412, 3.662, 22.066], [4.156, 6.441, 15.858], [3.609, 5.65, 17.57], [0.888, 6.349, 17.288], [9.461, 1.0, 19.804], [7.662, 4.776, 22.348], [7.657, 3.338, 23.878], [0.524, 4.91, 20.021], [0.662, 4.778, 22.353], [4.616, 9.224, 17.763], [4.191, 5.378, 20.213], [7.08, 3.254, 16.768], [0.093, 4.753, 16.341], [2.497, 6.062, 19.355], [0.665, 4.802, 14.21], [3.508, 7.849, 19.008], [2.408, 0.942, 21.868], [2.41, 8.914, 22.067], [4.205, 3.616, 17.866], [7.811, 2.262, 19.538], [8.929, 3.936, 15.17], [0.659, 10.028, 22.353], [5.913, 0.938, 21.868], [5.877, 0.96, 19.807], [2.407, 6.193, 21.87], [9.548, 8.111, 18.54], [4.161, 4.777, 22.349], [2.97, 6.147, 14.239], [4.163, 6.143, 23.823], [7.44, 5.322, 13.549], [9.41, 8.913, 22.062], [4.162, 3.336, 23.876], [0.637, 1.088, 16.12], [5.912, 8.911, 22.061], [6.004, 6.297, 19.724], [8.981, 0.102, 18.123], [7.692, -0.32, 20.23], [0.66, 0.896, 23.828], [7.738, 7.6, 19.986], [9.549, 6.534, 19.761], [2.411, 2.19, 23.453], [8.999, 5.555, 18.031], [7.66, 8.587, 23.878], [0.658, 8.588, 23.879], [4.292, -0.356, 20.059], [8.378, 8.671, 16.54], [2.036, 9.262, 19.42], [2.41, 7.441, 23.455], [4.162, 8.585, 23.877], [0.661, 3.338, 23.881], [2.954, -0.082, 17.768], [7.661, 0.896, 23.827], [0.472, -0.375, 20.248], [4.16, 0.894, 23.822], [2.411, 3.663, 22.064], [9.41, 0.942, 21.871], [5.911, 7.439, 23.451], [9.41, 7.44, 23.451], [10.229, 7.844, 16.633], [9.69, 6.724, 12.64], [3.862, 8.351, 16.181], [2.612, 4.31, 14.26], [6.279, -0.085, 18.086], [9.584, 6.451, 15.382], [2.314, 3.829, 18.737], [4.777, 1.242, 14.954], [7.363, 7.926, 14.366], [5.794, -0.211, 15.43], [6.233, 2.395, 14.314], [1.063, 7.442, 19.89], [4.398, 2.09, 16.567], [0.549, 8.906, 15.256], [8.482, 1.157, 15.842], [9.334, 5.028, 13.602], [0.494, 2.251, 20.032], [4.467, 4.359, 15.173], [1.773, -0.277, 16.123], [3.093, 0.258, 14.854], [7.798, 9.001, 18.542], [1.958, 3.912, 15.992], [5.954, 4.819, 18.359], [6.107, 6.24, 15.659], [4.864, 2.518, 19.302]]}, "run_times": ["melt and quench of 2 cells with the learned potential PET-MAD, 64 runs (169 atoms): 2,035 to 5,130 s each on 4 vCPUs (AMD EPYC, Intel Xeon).", "r²SCAN relaxation, 128 runs (169 atoms): 124 to 1,449 s each on 16 vCPUs (AMD EPYC, Intel Xeon).", "HSE06 single point, 4 runs (169 atoms): 440 to 736 s each on 16 vCPUs (AMD EPYC, Intel Xeon)."]}